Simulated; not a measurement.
{"formula": "LaAg5", "space_group": "P6/mmm", "property": "orbital make-up of the electronic states", "method": {"name": "r²SCAN, with Löwdin's projections of the states", "program": "our DFT code", "known_error": "In our tests on 61 crystals, our DFT code and VASP agreed within 0.05 eV on a centre and 1 point on a share nine times in ten, but another choice of orbitals often changes a share by 10 to 60% of itself, and typically moves a centre by 0.1 eV, or by 0.3 for an early metal's d and 0.7 for a metal's p."}, "notes": ["Our DFT code projects the states on free atoms' orbitals, made orthogonal by Löwdin's method, and our own script averages over energy, so counts and shares are approximate.", "A shell's centre is the mean energy of the middle 80% of its filled states, over all its element's atoms, and its marks are the means around their 10% and 90% points. Its count includes its share of the bonds, so a formally empty shell has one too.", "Energies are from the Fermi level, and states are counted down to −12 eV, or −17 for La 5d. A shell may have gaps between its marks, so its centre is a mean and needn't be a level. Weight in a distant band can pull a mark far out, and the centre too.", "Densities of states are of both spins, and are converged to about 5%, except beside narrow peaks and in dips. Those at the Fermi level are averaged over about 0.1 eV, so beside a steep edge they take in its tail.", "The d shell of La is wide enough to take in part of the neighbours' states, so its weight in the filled states and at the Fermi level can be too high.", "The f shell of La is empty in the free atom, so its count is mixed in from other states, and its weight in the filled states and at the Fermi level depends much on the projection."], "caution": "Some of these results are doubtful; see the notes after them.", "values": {"filled_shells": {"La 5d": {"electrons_per_atom": 2.2, "centre_eV": -2.26, "lower_mark_eV": -5.7, "upper_mark_eV": -0.2}, "La 4f": {"electrons_per_atom": 0.1, "centre_eV": -2.46, "lower_mark_eV": -5.7, "upper_mark_eV": -0.1}, "Ag 4d": {"electrons_per_atom": 9.8, "centre_eV": -4.97, "lower_mark_eV": -6.2, "upper_mark_eV": -3.7}}, "states_at_the_fermi_level_per_eV_per_atom": 0.52, "mean_states_per_eV_per_atom_in_ranges_from_the_fermi_level": {"−1.5 to 0 eV": 0.36, "−0.3 to 0 eV": 0.47, "0 to 0.3 eV": 0.78, "0 to 1.5 eV": 1.53}, "shares_at_the_fermi_level_percent": {"La 5d": 43, "Ag 4d": 10, "La 4f": 4, "the rest": 43}, "states_at_the_fermi_level_per_eV_per_atom_of_its_element": {"La 5d": 1.34, "La 4f": 0.11, "Ag 4d": 0.066}}, "structure": {"cell": {"a": 5.609, "c": 4.675}, "sites": [["La", "1a", 0, 0, 0], ["Ag", "2c", "1/3", "2/3", 0], ["Ag", "3g", 0.5, 0, 0.5]], "relaxed_in": "r²SCAN", "starting_structure": "a calculated one from the Alexandria database"}, "ground_state": {"method": "r²SCAN", "program": "our DFT code", "energy_above_hull_meV_per_atom": 36, "magnetic_order": "none"}, "notes_on_the_results": {"notes": ["Within 1.5 eV of the Fermi level the density of states, per eV and atom and averaged over about 0.1 eV, is highest (7.42) at +1.45 eV. Within 1.5 eV of the Fermi level it is lowest (0.25) at the lower end of that range.", "The rest of the states lies in shells that aren't named, such as most elements' outer s, or in no orbital, as between the atoms. At the Fermi level it is so large that the named shells are a poor description. Most metals' empty p shells aren't projected on, so their neighbours' counts and shares take in part of that weight.", "The remaining notes are on the crystal's structure and ground state.", "Another structure of this formula, one from Alexandria in space group F-43m, lies 28 meV per atom below the crystal."]}, "run_times": {"this_property": ["Our DFT code, r²SCAN single point with density of states (6 atoms, 392 k-points, 14×14×14 k-mesh for the density of states): 17 s on 4 vCPUs (AMD EPYC)."]}}